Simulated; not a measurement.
{"formula": "PrNi4B", "space_group": "P6/mmm", "property": "optical response and colour of a metal", "method": {"name": "r²SCAN", "program": "our DFT code", "known_error": "In our tests on 21 metals, its reflectance near 633 nm missed the measured one by 4 percentage points in the median, but by 19 to 28 in copper, TiN and AuAl₂, and in an earlier test by 38 in VN."}, "notes": ["The spectrum is that of independent particles, without local fields or spin–orbit coupling. The free electrons' damping isn't calculated, but taken as 0.1 eV. The transitions between bands are smeared by 0.1 eV, and their lifetimes, which would smooth peaks and dips, are left out.", "A reflectance is a flat surface's at normal incidence, and the colour is that of its mirror reflection in daylight. They and ε are means over polarisations. The film is free-standing and has that mean ε, and the sunlight is AM1.5G. The sphere is far smaller than the wavelength, and a value for a range is a mean over photon energy.", "The 4f electrons of Pr are held in the core, so every transition from or to them is missing.", "The lowest plasmon is taken as the first energy at which ε₁ rises through zero with an ε₂ under 2, or under 5 if that zero is sharp. The strongest peak of energy loss can lie far higher. Over 8 eV ε₁ often grazes zero, so the plasmon can be many eV wide, and another zero could have counted. Its energy hasn't been tested against measurement.", "The remaining notes are on the crystal's structure and ground state.", "Pr is calculated as trivalent, with its 4f electrons held in the core, so their moment and levels are left out. Its PAW file is pslibrary's, regenerated with an added f projector that was set by agreement with VASP."], "structure": {"cell": {"a": 5.056, "c": 6.917}, "sites": [["Pr", "1a", 0, 0, 0], ["Pr", "1b", 0, 0, 0.5], ["Ni", "2c", "1/3", "2/3", 0], ["Ni", "6i", 0.5, 0, 0.2938], ["B", "2d", "1/3", "2/3", 0.5]], "relaxed_in": "r²SCAN", "starting_structure": "a calculated one from the Materials Project"}, "values": {"unscreened_plasma_energy_of_free_electrons_eV": 3.48, "least_unscreened_plasma_energy_over_polarisations_eV": 2.64, "polarisation_of_plasmon_and_onset": "along c", "lowest_plasmon_eV": 11.97, "interband_onset_eV": null, "reflectance_percent": {"450 nm": 55, "550 nm": 61, "633 nm": 63, "650 nm": 63}, "permittivity_at_633_nm": {"ε1": -7.3, "ε2": 26}, "interband_ε2": {"0.5 eV": 68, "0.75 eV": 56, "1 eV": 44, "1.25 eV": 32, "1.5 eV": 30, "2 eV": 25, "3 eV": 13, "5 eV": 6.1}, "plasmonic_quality_−ε1/ε2_at_633_nm": 0.28, "colour_CIELAB": {"L*": 82, "a*": 0, "b*": 5, "C*": 5}, "sunlight_absorbed_by_an_opaque_piece_percent": 38, "daylight_through_a_10_nm_film_percent": 21, "width_of_hyperbolic_range_eV": 0.0, "absorption_of_a_small_sphere_in_water_um2_per_um3": {"400 to 700 nm": 15, "700 to 1350 nm": 4.3}, "mean_interband_ε2_from_800_to_2500_nm": 45}, "ground_state": {"method": "r²SCAN", "program": "our DFT code", "energy_above_hull_meV_per_atom": 0, "magnetic_order_without_4f_moments": "none"}, "notes_on_the_results": {"notes": ["The free electrons' plasma energy is 3.48 eV (2.6 across c and 4.7 along c). The plasmon is given for light polarised along c, where the crystal conducts best. That polarisation's ε₁ first rises through zero at 1.43 eV, but with an ε₂ of 29 that is too damped to count as a plasmon. The lowest zero that is sharp, or has little loss, is the plasmon at 11.97 eV.", "For light polarised along c, the ε₂ of the transitions between bands is already over 1 at 0.3 eV, the lowest energy that is looked at, so no onset is given. A clear window, in which it stays under 1 just above the plasmon, is looked for only where the plasmon lies under 5 eV.", "At 633 nm, depending on the polarisation, it reflects 60% across c and 69% along c, a contrast of 9 points.", "The absorption of a small sphere of it in water has no strong, clear peak between 0.5 and 5 eV, but rises to 80 μm² per μm³ by 5 eV. The sphere's plasmon needs ε₁ near −3.5 and a small ε₂.", "From 0.39 eV to 0.88 eV, ε₁ is negative for one polarisation and positive for another, and that is the widest of several such stretches. But to count as hyperbolic it has to be larger in size than ε₂ in both, and no such range is 0.05 eV wide. Within that stretch it comes nearest at 0.52 eV, where ε is 17 + 74i across c and −52 + 81i along c."]}, "run_times": {"this_property": ["Our DFT code, r²SCAN single point with independent-particle optics (12 atoms, 567 k-points, 99 empty bands): 36 min on 4 vCPUs (AMD EPYC)."]}}